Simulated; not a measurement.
{"material": "amorphous Si₄₉Te₅₁", "nominal_atomic_percent": {"Si": 49.0, "Te": 51.0}, "how_its_cells_were_made": "A learned potential (a NEP) cooled 6 melts of about 100 atoms (starting temperature 1200 K) at 0.7 K/ps, under 0.3 GPa, and another, PET-MAD, annealed them. VASP, in r²SCAN+rVV10 without spin, then relaxed each glass's atoms and volume at 0 K. The melts were cooled under a load, which was chosen to bring six trial glasses near their measured densities. So fast a quench leaves more disorder than a real glass has, and the composition may really crystallise or unmix.", "cell": "Number 3 of 6. One cell's values scatter about the glass's.", "atoms_in_the_cell": {"Si": 49, "Te": 51}, "structure": {"method": "A learned potential's quench, last relaxed in r²SCAN+rVV10 by our DFT code.", "cubic_cell_side_angstrom": 14.81, "positions_angstrom": {"Si": [[8.93, 1.58, 7.2], [2.03, 6.9, 9.9], [8.0, 11.58, 0.24], [11.0, 6.72, 1.54], [4.06, 1.54, 7.72], [8.49, 1.23, 3.09], [11.79, 2.82, 3.09], [10.54, 1.16, 1.99], [6.44, 13.13, 1.07], [7.8, 4.87, 1.4], [4.69, 9.05, 14.16], [12.21, 9.61, 7.36], [3.47, 7.19, 13.36], [0.14, 0.58, 10.18], [12.99, 9.29, 9.64], [4.31, 12.24, 1.64], [11.54, 0.09, 9.69], [2.67, 6.19, 7.75], [0.65, 12.54, 1.72], [5.84, 6.19, 1.43], [6.44, 3.61, 5.08], [5.58, 3.26, 7.25], [10.0, 8.74, 7.89], [4.03, 7.2, 11.05], [12.15, 7.31, 10.61], [10.21, 4.11, 4.34], [1.2, 9.51, 7.44], [3.38, 10.94, 14.71], [0.09, 0.97, 2.89], [9.35, 5.77, 2.88], [13.33, 4.16, 1.86], [0.73, 5.68, 11.41], [6.49, 6.01, 5.04], [4.82, 5.3, 8.11], [8.32, 7.28, 4.34], [7.17, 2.66, 1.79], [6.61, 8.1, 0.34], [10.07, 7.62, 5.84], [12.73, 12.81, 9.56], [8.65, 5.14, 14.01], [7.49, 1.76, 14.48], [5.45, 10.27, 12.31], [1.94, 2.09, 10.34], [1.91, 2.52, 7.99], [2.63, 13.82, 1.81], [8.1, 9.55, 1.44], [1.92, 12.35, 4.82], [11.01, 5.72, 14.19], [8.56, 2.52, 5.04]], "Te": [[11.38, 1.83, 7.78], [9.15, 14.36, 10.28], [10.59, 9.19, 1.16], [4.66, 14.42, 6.29], [10.26, 12.69, 14.67], [13.38, 5.15, 10.24], [11.28, 9.51, 4.75], [6.56, 6.96, 7.36], [7.67, 3.2, 8.66], [12.4, 12.15, 7.17], [12.92, 4.03, 14.18], [5.89, 14.71, 13.95], [3.27, 8.37, 6.63], [7.85, 11.1, 12.55], [8.43, 13.93, 7.67], [14.17, 14.56, 0.62], [0.86, 3.29, 2.22], [7.25, 13.85, 3.37], [4.99, 4.93, 10.58], [8.24, 10.41, 8.03], [0.12, 0.77, 7.64], [7.79, 7.32, 13.04], [10.01, 1.7, 14.43], [12.85, 1.35, 11.45], [9.85, 6.93, 9.72], [2.11, 0.36, 14.59], [11.77, 10.98, 11.06], [13.02, 1.16, 4.57], [3.67, 12.08, 12.46], [14.42, 11.94, 3.92], [7.48, 9.66, 3.87], [11.44, 13.56, 2.23], [3.97, 11.1, 3.89], [2.42, 0.09, 4.22], [7.53, 3.38, 12.57], [0.91, 9.26, 10.03], [0.25, 12.94, 10.66], [11.2, 5.36, 6.28], [5.02, 2.74, 3.12], [4.14, 0.85, 10.2], [4.55, 6.71, 3.55], [0.92, 10.5, 0.31], [14.19, 8.26, 6.37], [1.88, 11.98, 7.31], [4.19, 5.11, 14.64], [11.92, 7.82, 13.06], [13.26, 6.56, 2.63], [0.88, 7.25, 13.44], [1.16, 4.51, 6.62], [1.67, 3.53, 12.4], [5.47, 9.07, 10.11]]}}, "density": {"method": "The volume that VASP's r²SCAN+rVV10 gave after the learned potential's quench.", "known_error": "It was about 4% under the measured density in 32 chalcogenide glasses and films.", "g_per_cm3": 4.03}, "thermal_conductivity": {"method": "Calculated by the harmonic theory of Allen and Feldman, in r²SCAN+rVV10 without spin, by our plane-wave PAW DFT code. That relaxed the cell's atoms again at its volume, to 0.003 eV/Å, and found its force constants by perturbation theory, at 300 eV and Γ. They were interpolated to 4×4×4 wavevectors, with the long-ranged forces of the Born charges. A mode's diffusivity sums its couplings to the others by the heat flux, and we gave that sum's delta function a Gaussian's standard deviation of 0.46 meV, which is four spacings of the lower half of the modes. The modes have Bose–Einstein statistics, and the structure is frozen at every temperature. Anharmonicity, the long free paths of sound waves, any electrons' heat and a film's interfaces are left out.", "known_error": "It usually reads low, and it failed its check on changes. For about 35 chalcogenide glasses and films at room temperature, it gave a median of about 0.75 of the measured value, and 0.6 to 1.15 for eight in ten. Most bulk selenides read about 0.7, as did Ge₂Sb₂Te₅, the best-measured film, while one laboratory's films and two Te-rich glasses mostly read high. It followed the changes among bulk Ge–Ga–Se glasses, but among like tellurides it did worse than assuming none. Other temperatures are unchecked, and many such glasses soften or crystallise below 600 K.", "at_300_k_w_per_m_k": 0.122, "along_x_y_and_z_at_300_k_w_per_m_k": [0.117, 0.137, 0.111], "by_temperature_w_per_m_k": {"100 K": 0.104, "150 K": 0.113, "200 K": 0.117, "250 K": 0.12, "300 K": 0.122, "400 K": 0.124, "500 K": 0.124, "600 K": 0.125}}, "dielectric_response": {"method": "Perturbation theory in r²SCAN+rVV10 by our DFT code, on one shifted k-point, with the ions' part from the harmonic modes at Γ. One soft mode can dominate that part in a cell.", "known_error": "These weren't checked against measurements, and defect levels in a quenched cell's gap can inflate them. In 99 chalcogenide cells the electronic constant was a median 6% above that of a method in VASP, and the static one 9%. In this cell, the program warned that the k-points may be too few for this response.", "electronic_dielectric_constant": 9.66, "static_dielectric_constant": 13.0, "mean_born_charges_e": {"Si": 1.02, "Te": -0.98}}, "run_times": ["r²SCAN+rVV10 relaxation, perturbation theory with a field and Allen–Feldman sums in our DFT code (100 atoms): 788 s on 16 vCPUs (AMD EPYC)."]}